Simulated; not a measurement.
{"formula": "MnFeSn4", "space_group": "I422", "property": "magnetocrystalline anisotropy and orbital moments", "method": {"name": "r²SCAN with spin–orbit coupling, in the projected form, by second variation, summed by tetrahedra", "program": "dft", "known_error": "On 20 ferromagnetic metals in our tests, given their measured structures and orders, it had the measured easy direction for 16 and the anisotropy constant within a factor of two for 10, but another order can reverse its sign. r²SCAN has no unique form for spins that can tilt. On 60 random magnets with small cells, in the DFT code but with smearing, older PAW data and coarser k-meshes, the spin–orbit part in its multicollinear form, which we trust less, differed from the projected form's by a median of 21%, and had the other sign for 6. In the projected form, second variation came within 10% of self-consistent runs for 56 of the 58 of those that had both."}, "notes": ["The anisotropy is for 0 K, and includes the dipolar energy. We haven't tested the orbital moments against measurements.", "The remaining notes are on the crystal's structure and ground state.", "r²SCAN puts the magnetic metals Cr, Fe and Co too low in energy beside many of their compounds, so one that has been made can seem unstable, most of all where that element is among its competing phases. r²SCAN puts grey tin, the reference for Sn, about 0.1 eV per atom too far below white tin, the metal (against the real difference in Mehl et al., arXiv:2010.07168). So a metal's formation energy can be about 0.1 eV too high for each Sn atom, as our fit to measured intermetallics also finds, with a wide scatter. That changes its energy above the hull only where elemental Sn is a competing phase.", "r²SCAN can give a metal moments that are too large, or that the real one lacks, and can choose the wrong order."], "caution": "The crystal's structure or ground state is in some doubt; see the notes after the results.", "values": {"anisotropy_constant_MJ_per_m3": 0.046, "anisotropy_energy_meV_per_magnetic_atom": 0.017, "easy_axis": "[1 −1 0]", "hard_axis": "[110]", "direction_is_clear_of_the_k_point_error": false, "orbital_moments_μB": {"spins along [1 −1 0]": {"Mn": 0.035, "Fe": 0.08}, "spins along c": {"Mn": 0.018, "Fe": 0.086}}}, "structure": {"cell": {"a": 6.663, "c": 5.406}, "sites": [["Mn", "2a", 0, 0, 0], ["Fe", "2b", 0, 0, 0.5], ["Sn", "8j", 0.3385, 0.8385, 0.25]], "relaxed_in": "r²SCAN", "starting_structure": "a calculated one from the Materials Project"}, "ground_state": {"method": "r²SCAN", "program": "dft", "energy_above_hull_meV_per_atom": 88, "magnetic_order": "antiferromagnetic"}, "notes_on_the_results": {"notes": ["In the calculated order, spins are parallel out to 2.70 Å, and opposed in half of the Fe–Mn pairs at 4.71 Å and in none of the Fe–Fe pairs at 5.41 Å. The real crystal's pattern can be another.", "Spin–orbit coupling is added to the collinear state by second variation. In r²SCAN the spin moments within atomic spheres are Mn ±3.42; Fe ±2.61; Sn ±0.08 and 0.00 μB. The magnetic atoms are taken to be those of Mn and Fe.", "The easiest direction comes out as [1 −1 0]. Spins along c cost 0.0172 meV per magnetic atom more, and along [110], the hardest, 0.0510. The barrier between the first two is K = 0.046 MJ/m³, to within about 0.046 from the k-points and how they are summed. K is too near its error, so which direction is easier isn't settled. The order has less symmetry than the crystal, and this is for the domain whose spins are reversed by the shortest step along [1 −1 1] and kept by that along [111].", "In meV per magnetic atom, the energy along c less that along [1 −1 0] is made of +0.114 from spin–orbit coupling in second variation with smearing, +0.009 from removing the smearing and −0.105 from the dipolar fields between the atoms (without a sample's shape). Half the change in each element's spin–orbit energy is Mn +0.110, Fe +0.079, Sn −0.100. That splits what two elements cause together equally between them, and would add up to the first part if second order were exact.", "Orbital moments are means over a site's atoms, projected on orthogonalised (Löwdin) atomic orbitals, in second variation, and positive where parallel to the atom's spin.", "The dipolar part is summed over the spin density of the run without spin–orbit coupling. It leaves out each atom's field on itself, taking an atom to be all the points that lie nearest to it. With touching spheres as the atoms, it would be −0.103 meV per magnetic atom, in place of −0.105.", "In its projected form, r²SCAN sees the spin density only along the direction that is being tested, so a tilt of the spins away from that direction has no exchange field.", "The finest k-mesh has 1,568 points. The directions' energies are summed on it by tetrahedra, which have no smearing but converge more slowly with the k-mesh. The density, the spin and orbital moments and the elements' shares have a Gaussian smearing of 0.1 eV. The PAW data and the cutoff, of 561 eV, are the defaults of the DFT code.", "The remaining notes are on the crystal's structure and ground state.", "In its magnetic order, a distortion strains the crystal by up to 0.2% and shifts atoms by up to 0.01 Å, which is averaged out in the structure that is given."]}, "run_times": {"this_property": ["r²SCAN single point (12 atoms, 196 k-points, spin-polarised): 30 s on 8 vCPUs (Intel Xeon).", "NumPy and SciPy, dipolar sum over the spin density: 4 s on 8 vCPUs (Intel Xeon).", "r²SCAN single point with force-theorem magnetic anisotropy, continued from the converged state (12 atoms, 196 k-points, 1,568-point k-mesh for the non-self-consistent bands, spin-polarised): 5.5 min on 8 vCPUs (Intel Xeon).", "Together these used 48 vCPU-minutes."]}}